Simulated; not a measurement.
{"formula": "CuAlS2", "space_group": "P-4m2", "property": "surface energy and band edges", "of": {"face": "(0 0 1)", "termination": "half a plane of Cu, with S at 1.35 Å beneath it as cut"}, "method": {"name": "r²SCAN on a slab, with HSE06 for the band edges that are marked so", "program": "dft", "known_error": "In our tests on ten faces, ionisation energies were on average 0.4 eV off in HSE06 and 0.8 in r²SCAN, and up to 1.1 and 1.7 too low (MgO), and seven faces' affinities 0.3 and 0.4 eV off on average, and up to 0.9 and 1.2; the surface energy is untested."}, "notes": ["The band edges are the crystal's own, and leave out the face's states in the gap.", "The cut leaves half of one plane on each side, and a face that ends in a whole plane can have very different values.", "The cut breaks 14.5 Cu–S (2.29 Å) bonds per nm², for the two new faces together.", "The slab is bare and stoichiometric. A learned potential (PET-OMat) chose its cut and starting positions, from which r²SCAN relaxed it, with its middle held. A reconstruction may have been missed.", "The remaining notes are on the crystal's structure and ground state.", "r²SCAN puts Cu's and Ag's filled d levels too high, so such a compound's gap is typically 0.6 to 1.1 eV too narrow, and can close."], "caution": "Some of these results are doubtful; see the notes after them.", "values": {"surface_energy_J_per_m2": 0.48, "ionisation_energy_eV": 4.77, "electron_affinity_eV": 2.81, "ionisation_energy_hse06_eV": 5.42, "electron_affinity_hse06_eV": 2.66, "gap_at_face_eV": 1.67, "empty_surface_states_below_conduction_bottom_eV": 0.29, "tensile_surface_stress_averaged_over_directions_N_per_m": -0.2, "outer_atoms_move_out_from_slab_middle_A": {"Cu": -1.01}}, "structure": {"cell": {"a": 3.709, "c": 5.326}, "sites": [["Cu", "1a", 0, 0, 0], ["Al", "1c", 0.5, 0.5, 0.5], ["S", "2g", 0, 0.5, 0.2529]], "relaxed_in": "r²SCAN", "starting_structure": "a calculated one from the Open Quantum Materials Database", "slab": {"atoms": 32, "thickness_A": 21.3, "surface_cell": {"a": 5.25, "b": 5.25, "gamma": 90.0}}}, "ground_state": {"method": "r²SCAN", "program": "dft", "energy_above_hull_meV_per_atom": 13, "magnetic_order": "none"}, "notes_on_the_results": {"notes": ["Relaxing moves Cu atoms by up to 1.0 Å, so the values are of a face that has rearranged, and may no longer end as it was cut.", "The remaining notes are on the crystal's structure and ground state.", "The crystal lies 13 meV per atom above another structure of this formula, a measured one (COD 9009930) in space group I-42d."]}, "run_times": {"this_property": ["The learned potential PET-OMat, first guess at the structure, which DFT may not use (4 atoms): 9 s on 4 vCPUs (AMD EPYC).", "The learned potential PET-OMat, screening and relaxations of candidate slabs, 2 runs (at most 128 atoms): 27 s (1 face) and 1.8 min (12 faces) on 16 vCPUs (AMD EPYC).", "r²SCAN relaxation in a fixed cell, 4 runs (cell with vacuum): from 11 s (24 atoms, 16 k-points, 4 steps) to 20 s (40 atoms, 12 k-points, 5 steps) on 16 vCPUs (AMD EPYC), summing to 58 s.", "r²SCAN single point, 7 runs: from 6 s (8 atoms, 80 k-points) to 30 s (28 atoms, 12 k-points, cell with vacuum) on 4 vCPUs (AMD EPYC), summing to 2.2 min.", "r²SCAN single point (40 atoms, 12 k-points, cell with vacuum): 18 s on 16 vCPUs (AMD EPYC).", "r²SCAN single point with band energies, 2 runs (cell with vacuum): 20 s (32 atoms, 16 k-points, bands at 17 k-points) and 47 s (40 atoms, 12 k-points, bands at 22 k-points) on 16 vCPUs (AMD EPYC).", "r²SCAN single point with band energies (4 atoms, 108 k-points, bands at 1 k-point): 5 s on 4 vCPUs (AMD EPYC).", "HSE06 single point with band energies (4 atoms, 108 k-points, bands at 1 k-point): 10 s on 16 vCPUs (AMD EPYC).", "HSE06 single point, 2 runs (cell with vacuum): 21 s (24 atoms, 9 k-points) and 40 s (28 atoms, 6 k-points) on 16 vCPUs (AMD EPYC).", "Together these used 1.7 vCPU-hours.", "These runs were for 2 cuts of its faces together."]}}